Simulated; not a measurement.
{"formula": "Mg2Au4Zn3", "space_group": "C2/m", "property": "Bader charges", "method": {"name": "r²SCAN, with Bader's analysis of the density", "program": "our DFT code", "known_error": "In our tests on over 100 crystals, our DFT code's and VASP's mean charges of an element differed by 0.01 e in the median, and by about 0.3 e at most, in perchlorates, where our DFT code's match a calculation with all the electrons."}, "notes": ["Sites are numbered by element in the order of the structure's list, and are given only where an element's atoms differ by 0.05 e or more.", "A Bader charge is not an oxidation state: in a salt it's usually smaller, and in an alloy it also counts how the atoms share the space.", "Our own script averages the atoms' charges, and gives any maximum of the density on a bond between two like atoms of a non-metal or metalloid to those atoms.", "Electrons between the atoms, as in an electride, count as an atom's unless the density has a maximum there.", "The values leave out spin–orbit coupling."], "values": {"mean_charges_e": {"Mg": 1.63, "Au": -1.04, "Zn": 0.3}, "charges_of_unlike_sites_e": {"Zn1": 0.42, "Zn2": 0.25}, "mean_basin_volumes_Å3": {"Mg": 5.5, "Au": 23.6, "Zn": 13.8}}, "structure": {"cell": {"a": 8.609, "b": 4.154, "c": 8.473, "beta": 104.13}, "sites": [["Mg", "4i", 0.3139, 0, 0.7794], ["Au", "4i", 0.0345, 0, 0.3404], ["Au", "4i", 0.3492, 0, 0.1129], ["Zn", "2a", 0, 0, 0], ["Zn", "4i", 0.3482, 0, 0.44]], "relaxed_in": "r²SCAN", "starting_structure": "a calculated one from the Alexandria database"}, "ground_state": {"method": "r²SCAN", "program": "our DFT code", "energy_above_hull_meV_per_atom": 38, "magnetic_order": "none"}, "run_times": {"this_property": ["Our DFT code, r²SCAN single point with Bader charges (9 atoms, 576 k-points): 15 s on 16 vCPUs (AMD EPYC)."]}}